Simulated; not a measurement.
{"formula": "Mg3Ni4Sn2", "space_group": "P-3m1", "property": "plasma frequency and Fermi velocity", "method": {"name": "r²SCAN", "program": "The DFT code and BoltzTraP2 26.3.1", "known_error": "In our tests on 28 metals, its plasma frequencies missed the measured ones by 13% in the median and were mostly too high, most of all in the magnets Fe and FeSn, at 1.7 and 2.6 times the measured."}, "notes": ["BoltzTraP2 interpolated the bands from 192 irreducible k-points. The sums over the Fermi surface are at 300 K, without spin–orbit coupling. The plasma frequency is Drude's, unscreened. All electrons are taken to have one mean free path λ, which isn't calculated. Correlations that make electrons heavier are left out."], "values": {"plasma_frequency_eV": 4.86, "rms_fermi_velocity_1e5_m_per_s": 5.68, "resistivity_times_mean_free_path_1e-16_ohm_m2": 12.5, "lowest_plasma_frequency_eV": 3.46, "highest_plasma_frequency_eV": 5.43, "resistivity_times_mean_free_path_along_best_axis_1e-16_ohm_m2": 10.4, "resistivity_times_mean_free_path_along_worst_axis_1e-16_ohm_m2": 21.0}, "structure": {"cell": {"a": 4.322, "c": 8.265}, "sites": [["Mg", "1a", 0, 0, 0], ["Mg", "2d", "1/3", "2/3", 0.4247], ["Ni", "2c", 0, 0, 0.3378], ["Ni", "2d", "1/3", "2/3", 0.1108], ["Sn", "2d", "1/3", "2/3", 0.7918]], "relaxed_in": "r²SCAN", "starting_structure": "a calculated one from the Alexandria database"}, "ground_state": {"method": "r²SCAN", "program": "dft", "energy_above_hull_meV_per_atom": 65, "magnetic_order": "none"}, "notes_on_the_results": {"notes": ["The plasma frequency is 5.43 eV in the ab plane and 3.46 along c, with a root mean square of 4.86. On their own k-mesh, these sums have 0.42 states per eV and atom at the Fermi level.", "The resistivity times λ is 10.4 × 10⁻¹⁶ Ω m² in the ab plane and 21.0 along c, with a harmonic mean of 12.5."]}, "run_times": {"this_property": ["r²SCAN single point with band energies (9 atoms, 405 k-points, bands at 84 k-points): 15 s on 4 vCPUs (AMD EPYC).", "r²SCAN single point with band energies, 2 runs (9 atoms, 405 k-points): 9 s (bands at 192 k-points) and 14 s (bands at 320 k-points) on 16 vCPUs (AMD EPYC).", "BoltzTraP2, band interpolation and Boltzmann transport, 2 runs (9 atoms, 6 bands): 9 s (84 irreducible k-points) and 9 s (192 irreducible k-points) on 4 vCPUs (AMD EPYC).", "Together these used 8.3 vCPU-minutes."]}}